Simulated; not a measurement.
{"material": "amorphous Hf₄₀Sc₃₆Zr₂₄ oxide", "family": "amorphous high-κ oxides", "design": {"base": "Zr", "second": "Hf", "second_percent": 40, "third": "Sc", "third_percent": 36, "fourth": null, "fourth_percent": 0, "nitrogen": 0}, "nominal_atomic_percent": {"Hf": 14.18, "O": 64.54, "Sc": 12.77, "Zr": 8.51}, "method": "One cell of this glass, which learned potentials quenched from the melt and DFT then relaxed. One cell's values scatter about the glass's. Springs kept the hot anions from pairing. So fast a quench leaves more disorder than a real glass has, and the composition may really crystallise or unmix. VASP then calculated the cells in r²SCAN+rVV10 at one k-point, without spin. A cell counts as relaxed if no force is over 0.15 eV/Å. A learned potential proposes how the ions follow a strain or a field, and directions in which it slides are pinned. That can leave one cell's modulus a fifth too high. The moduli are Voigt's averages, an upper bound. Neighbours are counted within 1.32 times the cation's usual distance to its three nearest anions, and their means are over the cations. The mean bond length averages each kind of bond's median. The formation energy is from the elements' crystals and molecules, whose runs had their own cutoff and k-meshes, with no correction. The electrons' responses are plain r²SCAN's. The spectrum is of independent electrons on a finer mesh, with the empty bands raised by HSE06's shift. Tauc's line is fitted where α is 30,000 to 200,000 per cm, and no gap is given where it ends well below the cells' lowest transitions. The index is at 633 nm, from ε∞ in a finite field, with that spectrum's dispersion.", "check_against_measurements": {"summary": "Against measurements on dense films and bulk glasses of oxides and oxynitrides, this method's mean error, and its root-mean-square error in a change, were: density 1% low and 5% (45 cases); Young's modulus 18% low and 21% (29 cases); index 1% high and 3% (34 cases); dielectric constant κ 3% low and 37% (76 cases); Tauc gap 13% low and 23% (31 cases, and 1 with no value). Over amorphous materials of all sorts, they were 1% high and 2% for 50 bond lengths, and 1% high and 13% for 53 coordination numbers. No formation energy or thermal conductivity was compared.", "properties": {"density": {"bar": "met", "least_change_taken_as_resolved": "12%"}, "Young's modulus": {"bar": "missed, with an error in a change of 21% (23% among films), against a bar of 11% and 64% for predicting no change", "least_change_taken_as_resolved": "26%"}, "refractive index": {"bar": "missed, with an error in a change of 4.1% among films, against a bar of 3.5% and 19% for predicting no change", "least_change_taken_as_resolved": "7%"}, "dielectric constant κ": {"bar": "missed, with an error in a change of 37% (45% among films), against a bar of 15% and 90% for predicting no change", "least_change_taken_as_resolved": "57%"}, "Tauc gap": {"bar": "missed, with an error in a change of 23%, against a bar of 9% and 39% for predicting no change", "least_change_taken_as_resolved": "26%"}, "mean bond length": {"bar": "missed, with an error in a change of 2.7% among films, against a bar of 2% and 22% for predicting no change", "least_change_taken_as_resolved": "4%"}, "mean coordination number": {"bar": "missed, with an error in a change of 13% (15% among films), against a bar of 10% and 69% for predicting no change", "least_change_taken_as_resolved": "17%"}}}, "atoms_in_the_cell": {"Hf": 14, "O": 64, "Sc": 12, "Zr": 9}, "density_g_per_cm3": 6.915, "youngs_modulus_gpa": 161.812, "mean_coordination": 6.543, "mean_bond_length_angstrom": 2.131, "formation_energy_ev_per_atom": -3.767, "static_dielectric_constant": 25.407, "refractive_index": 2.152, "tauc_gap_ev": 5.147, "bulk_modulus_gpa": 156.913, "shear_modulus_gpa": 60.917, "electronic_dielectric_constant": 4.484, "hse06_gap_between_levels_at_gamma_ev": 4.998, "failures": [], "structure_from_the_learned_potential": {"cubic_cell_side_angstrom": 10.578, "positions_angstrom": {"Hf": [[5.93, 8.226, 7.313], [7.025, 10.118, 4.385], [2.749, 10.089, 7.504], [3.105, 8.034, 4.932], [7.031, 3.045, 9.711], [4.487, 4.358, 0.967], [3.677, 5.009, 7.711], [1.363, 2.779, 2.35], [5.85, 6.742, 2.937], [0.782, 6.149, 2.649], [8.568, 4.751, 1.474], [1.427, 9.731, 2.695], [7.945, 1.495, 6.798], [3.246, 7.242, 10.348]], "O": [[7.505, 7.495, 8.67], [8.179, 0.131, 2.641], [10.232, 2.407, 6.574], [1.013, 0.394, 6.935], [0.649, 0.138, 4.254], [4.526, 5.423, 9.667], [6.259, 0.606, 6.039], [2.432, 8.789, 0.833], [7.299, 6.79, 1.268], [1.042, 2.862, 9.481], [0.033, 5.731, 4.605], [4.173, 8.807, 6.55], [7.761, 9.408, 0.307], [1.612, 8.698, 6.175], [2.171, 4.768, 3.023], [5.869, 1.175, 3.507], [2.154, 3.742, 5.976], [8.684, 2.214, 8.583], [9.356, 6.496, 2.546], [4.6, 6.482, 1.271], [10.245, 1.66, 1.976], [9.193, 10.446, 7.45], [1.583, 7.793, 3.507], [7.332, 4.98, 8.729], [9.058, 8.655, 4.137], [4.997, 4.238, 2.924], [2.989, 2.394, 3.709], [6.657, 9.838, 8.309], [5.395, 6.107, 7.258], [3.31, 0.84, 6.055], [9.904, 0.121, 9.952], [8.63, 2.99, 0.387], [8.678, 0.487, 5.116], [5.066, 8.084, 9.67], [5.024, 2.851, 10.372], [7.714, 3.007, 5.453], [8.589, 5.336, 6.42], [7.117, 5.799, 4.143], [3.367, 9.645, 3.615], [6.612, 4.566, 0.609], [3.58, 3.071, 8.229], [9.474, 5.506, 10.18], [2.307, 8.397, 8.8], [5.001, 3.745, 5.703], [0.24, 5.227, 7.869], [9.79, 7.598, 6.608], [10.452, 9.103, 1.488], [1.648, 6.273, 0.729], [8.105, 3.368, 2.894], [4.286, 0.508, 8.577], [6.435, 8.617, 3.036], [0.1, 4.35, 1.543], [4.342, 0.517, 0.704], [4.24, 6.548, 4.158], [0.357, 2.954, 4.145], [10.252, 7.984, 9.115], [2.727, 6.233, 6.23], [2.085, 0.873, 1.805], [2.689, 3.431, 0.762], [1.809, 0.33, 9.305], [6.926, 1.158, 10.413], [2.301, 5.889, 8.919], [6.979, 8.405, 5.707], [6.416, 2.736, 7.738]], "Sc": [[1.231, 7.143, 7.45], [5.715, 10.174, 10.09], [4.767, 1.825, 6.941], [1.603, 1.712, 5.395], [4.048, 0.773, 2.723], [8.505, 9.32, 8.974], [10.18, 9.635, 5.792], [0.103, 4.247, 5.98], [8.459, 8.511, 2.03], [6.403, 3.103, 3.921], [9.31, 1.848, 3.735], [6.753, 4.521, 6.683]], "Zr": [[0.789, 4.78, 10.062], [8.666, 0.899, 0.846], [3.422, 4.476, 4.531], [0.008, 1.474, 8.411], [9.045, 6.193, 8.231], [0.85, 9.259, 10.202], [8.857, 6.759, 4.811], [6.343, 6.426, 10.061], [3.242, 1.79, 9.989]]}}, "structure_relaxed_by_dft": {"cubic_cell_side_angstrom": 10.545, "positions_angstrom": {"Hf": [[5.913, 8.187, 7.283], [7.013, 10.076, 4.364], [2.744, 10.046, 7.478], [3.092, 8.048, 4.889], [6.993, 3.015, 9.703], [4.449, 4.35, 0.968], [3.655, 4.94, 7.673], [1.366, 2.81, 2.343], [5.826, 6.688, 2.912], [0.77, 6.165, 2.64], [8.536, 4.752, 1.473], [1.442, 9.749, 2.641], [7.896, 1.441, 6.801], [3.229, 7.219, 10.295]], "O": [[7.476, 7.462, 8.624], [8.148, 0.126, 2.635], [10.191, 2.388, 6.533], [1.021, 0.396, 6.898], [0.663, 0.183, 4.216], [4.5, 5.369, 9.637], [6.212, 0.558, 6.015], [2.436, 8.79, 0.816], [7.271, 6.756, 1.261], [0.989, 2.84, 9.475], [0.052, 5.761, 4.612], [4.164, 8.782, 6.51], [7.723, 9.34, 0.301], [1.598, 8.679, 6.138], [2.177, 4.796, 3.006], [5.874, 1.206, 3.507], [2.15, 3.746, 5.998], [8.647, 2.194, 8.562], [9.313, 6.495, 2.553], [4.59, 6.481, 1.234], [10.245, 1.649, 1.98], [9.185, 10.394, 7.42], [1.569, 7.823, 3.472], [7.306, 4.939, 8.712], [9.047, 8.651, 4.121], [4.99, 4.296, 2.931], [2.984, 2.418, 3.695], [6.66, 9.818, 8.258], [5.376, 6.088, 7.259], [3.304, 0.831, 6.022], [9.864, 0.099, 9.918], [8.601, 2.977, 0.4], [8.649, 0.48, 5.11], [5.043, 8.051, 9.577], [4.995, 2.801, 10.416], [7.66, 2.98, 5.467], [8.56, 5.311, 6.399], [7.096, 5.74, 4.118], [3.364, 9.66, 3.594], [6.581, 4.546, 0.621], [3.551, 3.025, 8.247], [9.434, 5.48, 10.168], [2.291, 8.358, 8.744], [4.948, 3.766, 5.745], [0.244, 5.199, 7.847], [9.763, 7.578, 6.591], [10.417, 9.089, 1.482], [1.624, 6.304, 0.719], [8.102, 3.346, 2.889], [4.269, 0.48, 8.569], [6.418, 8.563, 3.04], [0.096, 4.362, 1.561], [4.374, 0.463, 0.725], [4.219, 6.569, 4.127], [0.358, 2.99, 4.137], [10.211, 7.918, 9.085], [2.734, 6.206, 6.176], [2.128, 0.934, 1.716], [2.635, 3.48, 0.727], [1.789, 0.31, 9.265], [6.924, 1.121, 10.358], [2.297, 5.867, 8.873], [6.998, 8.332, 5.684], [6.377, 2.698, 7.74]], "Sc": [[1.225, 7.105, 7.392], [5.716, 10.105, 10.065], [4.743, 1.798, 6.932], [1.606, 1.719, 5.385], [4.066, 0.812, 2.729], [8.481, 9.273, 8.939], [10.159, 9.596, 5.758], [0.086, 4.236, 5.954], [8.432, 8.476, 2.013], [6.404, 3.138, 3.909], [9.304, 1.837, 3.749], [6.736, 4.486, 6.694]], "Zr": [[0.802, 4.756, 10.036], [8.657, 0.906, 0.853], [3.403, 4.528, 4.538], [0.005, 1.457, 8.378], [9.021, 6.157, 8.222], [0.838, 9.202, 10.153], [8.805, 6.756, 4.809], [6.31, 6.39, 10.017], [3.224, 1.724, 10.025]]}}, "run_times": ["melt and quench on the learned potential PET-MAD-S 1.6 (with VASP's single points, to correct its pressure), 6 runs (96 to 101 atoms): 6,217 to 8,061 s each on 4 vCPUs (AMD EPYC, Intel Xeon).", "r²SCAN+rVV10 relaxation in VASP, 6 runs (96 to 101 atoms): 359 to 2,119 s each on 16 vCPUs (AMD EPYC, Intel Xeon).", "r²SCAN response to a field in VASP, 4 runs (96 to 101 atoms): 1,337 to 3,682 s each on 16 vCPUs (AMD EPYC, Intel Xeon).", "r²SCAN+rVV10 force constants in VASP, 4 runs (96 to 101 atoms): 805 to 1,584 s each on 16 vCPUs (AMD EPYC, Intel Xeon).", "r²SCAN+rVV10 elastic constants in VASP, 6 runs (96 to 101 atoms): 1,259 to 3,743 s each on 16 vCPUs (AMD EPYC, Intel Xeon).", "HSE06 levels in VASP, 4 runs (96 to 101 atoms): 298 to 375 s each on 16 vCPUs (AMD EPYC, Intel Xeon).", "r²SCAN optical spectrum in VASP, 4 runs (96 to 101 atoms): 698 to 1,335 s each on 16 vCPUs (AMD EPYC, Intel Xeon)."]}